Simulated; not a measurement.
{"formula": "Na3FeSiO4(CO3)", "space_group": "P2_1/m", "property": "band gap", "method": {"name": "HSE06, without phonons or spin–orbit coupling", "program": "dft", "known_error": "In our tests on 44 magnetic insulators of 3d metals, HSE06 missed the measured gap, mostly an edge of absorption, by 0.7 eV on average, and was usually too wide."}, "notes": ["Whether the gap is direct is judged in the zone of the magnetic cell, which is twice as large as the crystal's primitive cell and folds its bands.", "Excitations within a partly filled d shell can absorb light far below this gap.", "The remaining notes are on the crystal's structure and ground state.", "r²SCAN+U can choose the wrong magnetic order, or give one to a crystal that really has none."], "structure": {"cell": {"a": 5.149, "b": 6.526, "c": 8.92, "beta": 90.38}, "sites": [["Na", "2e", 0.2343, 0.25, 0.0871], ["Na", "4f", 0.2566, 0.5067, 0.7359], ["Fe", "2e", 0.7896, 0.25, 0.6438], ["Si", "2e", 0.2946, 0.25, 0.4187], ["C", "2e", 0.7306, 0.25, 0.9388], ["O", "2e", 0.1443, 0.25, 0.5779], ["O", "2e", 0.5298, 0.25, 0.8515], ["O", "2e", 0.6082, 0.25, 0.4546], ["O", "2e", 0.7055, 0.25, 0.0814], ["O", "2e", 0.9575, 0.25, 0.8785], ["O", "4f", 0.2259, 0.0507, 0.3155]], "relaxed_in": "r²SCAN+U (U = 2.5 eV on Fe)", "starting_structure": "a calculated one from the Materials Project"}, "values": {"band_gap_eV": 4.06, "gap_type": "indirect", "least_direct_gap_eV": 4.12, "sizes_of_the_largest_moments_within_atomic_spheres_μB": {"Fe": 3.98, "O": 0.12}}, "ground_state": {"method": "r²SCAN+U", "program": "dft", "energy_above_hull_meV_per_atom": 0, "band_gap_eV": 2.97, "magnetic_order": "antiferromagnetic"}, "run_times": {"this_property": ["HSE06 single point with band energies (52 atoms, 12 k-points, bands at 6 k-points, spin-polarised): 2.8 min on 32 vCPUs (Intel Xeon)."]}}